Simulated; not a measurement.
{"formula": "Zr2TiAl3", "space_group": "P6_3/mmc", "property": "magnetic moments under pressure", "method": {"name": "r²SCAN, from cells of slightly less and more volume with the shape and atoms relaxed, at 0 K", "program": "dft", "known_error": "In our tests of r²SCAN on three strongly magnetic metals, the net moment's fall with pressure was within 12% of the measured one in two of them, but three times too small in YFe₂, and in 29 crystals whose d ln m/d ln V was 1 or more, another meta-GGA found no magnetic order in half, and typically differed by a factor of two in the rest."}, "notes": ["The remaining notes are on the crystal's structure and ground state.", "r²SCAN can give a metal moments that are too large, or that the real one lacks, and can choose the wrong order."], "values": {"log_moment_slope_with_log_volume": 3.73, "hydrostatic_bulk_modulus_GPa": 115}, "structure": {"cell": {"a": 5.413, "c": 8.715}, "sites": [["Zr", "4f", "1/3", "2/3", 0.0534], ["Ti", "2a", 0, 0, 0], ["Al", "6h", 0.8287, 0.6574, 0.25]], "relaxed_in": "r²SCAN", "starting_structure": "a calculated one from the Alexandria database"}, "ground_state": {"method": "r²SCAN", "program": "dft", "energy_above_hull_meV_per_atom": 33, "magnetic_order": "ferromagnetic"}, "notes_on_the_results": {"notes": ["With 2% less and more volume (steps of 0.02 in ln V), and the shape and atoms relaxed, in the same magnetic order, the pressure changes by +2.39 and −2.21 GPa, which is a bulk modulus of 115 GPa. Each 1% of volume changes a by 0.34% and c by 0.32%.", "The integral of the spin density's size, which is 0.19 μB per atom, changes by −7.41% when squeezed and by +7.53% when stretched, so d ln m/d ln V is 3.73. The net moment changes by −0.021 and +0.018 μB per formula unit."]}, "run_times": {"this_property": ["r²SCAN relaxation in a fixed cell, 7 runs (12 atoms, 486 k-points, spin-polarised): from 17 s (2 steps) to 36 s (4 steps) on 16 vCPUs, summing to 2.7 min."]}}